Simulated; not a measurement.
{"formula": "Pd2MnSb", "space_group": "Fm-3m", "property": "Bader charges", "method": {"name": "r²SCAN, with Bader's analysis of the density", "program": "our DFT code", "known_error": "In our tests on over 100 crystals, our DFT code's and VASP's mean charges of an element differed by 0.01 e in the median, and by about 0.3 e at most, in perchlorates, where our DFT code's match a calculation with all the electrons."}, "notes": ["A Bader charge is not an oxidation state: in a salt it's usually smaller, and in an alloy it also counts how the atoms share the space.", "Our own script averages the atoms' charges, and gives any maximum of the density on a bond between two like atoms of a non-metal or metalloid to those atoms.", "Electrons between the atoms, as in an electride, count as an atom's unless the density has a maximum there.", "The values leave out spin–orbit coupling.", "The remaining notes are on the crystal's structure and ground state.", "r²SCAN can give a metal moments that are too large, or that the real one lacks, and can choose the wrong order."], "structure": {"cell": {"a": 6.439}, "sites": [["Pd", "8c", 0.25, 0.25, 0.25], ["Mn", "4a", 0, 0, 0], ["Sb", "4b", 0.5, 0.5, 0.5]], "relaxed_in": "r²SCAN", "starting_structure": "a measured one from the Crystallography Open Database"}, "values": {"mean_charges_e": {"Pd": -0.56, "Mn": 0.92, "Sb": 0.21}, "mean_basin_volumes_Å3": {"Pd": 17.8, "Mn": 11.7, "Sb": 19.4}}, "ground_state": {"method": "r²SCAN", "program": "our DFT code", "energy_above_hull_meV_per_atom": 40, "magnetic_order": "ferromagnetic"}, "run_times": {"this_property": ["Our DFT code, r²SCAN single point with Bader charges (4 atoms, 15×15×15 k-mesh, spin-polarised): 27 s on 4 vCPUs (AMD EPYC)."]}}